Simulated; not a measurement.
{"formula": "RbH2TeCl8", "space_group": "P-1", "property": "relaxed structure and formation energy", "method": {"name": "r²SCAN+rVV10", "program": "dft", "known_error": "On layered crystals in our tests, it missed measured formation enthalpies by 0.08 eV per atom and volumes by 1.9% on average. Its competing phases and elements may have used any of our builds. Put on one zero, their energies agreed within 0.13 meV per atom in nine of ten, but about one magnetic run in fifty ended in another state."}, "notes": ["The values with spin–orbit coupling rest on a further run, with no atom moved. All the others leave it out.", "The hull is built from a list of measured and predicted phases of these elements, in the same method. Most of those were relaxed by a learned potential and then loosely by DFT, which in a few left the potential's cell as it was.", "The states at the Fermi level are averaged over about 0.1 eV.", "A label such as Cl1 counts that element's sites, in the structure's order.", "The formation energy is relative to bcc Rb, H₂ molecules, trigonal Te and Cl₂ molecules.", "Our list of phases has no other structure of this formula, so none was compared."], "caution": "Some of these results are doubtful; see the notes after them.", "structure": {"cell": {"a": 6.253, "b": 6.162, "c": 9.08, "alpha": 76.36, "beta": 78.49, "gamma": 76.81}, "sites": [["Rb", "1a", 0, 0, 0], ["H", "2i", 0.4638, 0.7029, 0.2615], ["Te", "1b", 0, 0, 0.5], ["Cl", "2i", 0.1667, 0.2193, 0.2568], ["Cl", "2i", 0.1051, 0.2393, 0.6435], ["Cl", "2i", 0.3532, 0.7305, 0.5149], ["Cl", "2i", 0.5224, 0.693, 0.117]], "relaxed_in": "r²SCAN+rVV10", "before_relaxation": {"source": "a calculated one from the Alexandria database", "space_group": "P-1", "cell": {"a": 6.967, "b": 6.99, "c": 9.308, "alpha": 71.95, "beta": 78.34, "gamma": 68.94}, "sites": [["Rb", "1a", 0, 0, 0], ["H", "2i", 0.4338, 0.699, 0.2478], ["Te", "1b", 0, 0, 0.5], ["Cl", "2i", 0.1184, 0.2054, 0.2499], ["Cl", "2i", 0.1677, 0.1492, 0.6291], ["Cl", "2i", 0.3225, 0.6958, 0.4922], ["Cl", "2i", 0.4918, 0.6966, 0.1053]]}}, "values": {"formation_energy_eV_per_atom": -0.929, "energy_above_hull_meV_per_atom": 51, "cohesive_energy_eV_per_atom": 2.47, "band_gap_eV": 0.0, "states_at_fermi_level_per_eV_per_atom": 0.31, "unenhanced_sommerfeld_coefficient_mJ_per_K2_per_mol_of_atoms": 0.72, "density_g_per_cm3": 2.53, "volume_Å3_per_atom": 27.25, "magnetic_order": "none", "formation_energy_with_spin_orbit_eV_per_atom": -0.924, "band_gap_with_spin_orbit_eV": 0.0, "states_at_fermi_level_with_spin_orbit_per_eV_per_atom": 0.31, "dimensions_of_bonding": 2, "is_polar": false, "nearest_neighbours_Å": {"H–Cl": 1.3, "Te–Cl": 2.45, "Rb–Cl": 3.23}, "neighbours": {"Rb": "8 Cl at 3.23 to 3.74 Å", "H": "1 Cl at 1.30 Å, facing 1 Cl at 2.30 Å (Cl–H···Cl 178°)", "Te": "6 Cl (4 at 2.45 and 2 at 2.47 Å) [TeCl₆ octahedron]", "Cl1 and Cl2": "1 Te at 2.45 to 2.47 Å and 1 Rb at 3.23 to 3.38 Å", "Cl3": "1 H at 2.30 Å (bonded to another atom) and 1 Te at 2.45 Å", "Cl4": "1 H at 1.30 Å and 2 Rb at 3.60 and 3.74 Å (Rb–Cl–Rb 117°)"}, "lowest_mixture_of_other_formulas": [{"formula": "Rb2TeCl6", "space_group": "Fm-3m", "share_of_atoms": 0.375, "formation_energy_eV_per_atom": -1.558, "structure_is_from": "the Materials Project"}, {"formula": "HCl", "space_group": "Cmc2_1", "share_of_atoms": 0.333, "formation_energy_eV_per_atom": -0.632, "structure_is_from": "the Materials Project"}, {"formula": "TeCl4", "space_group": "C2/c", "share_of_atoms": 0.208, "formation_energy_eV_per_atom": -0.803, "structure_is_from": "the Materials Project"}, {"formula": "Cl2", "space_group": "Cmce", "share_of_atoms": 0.083, "formation_energy_eV_per_atom": -0.207, "structure_is_from": "the Materials Project"}], "energy_above_that_mixture_meV_per_atom": 51}, "notes_on_the_results": {"notes": ["DFT reaches this structure both by itself and after a learned potential has taken the relaxation's first steps. No distortion of lower symmetry was looked for, except any that an order of spins or orbitals brings, so the crystal may be unstable against one.", "The crystal's relaxation moved far from the starting structure.", "The strongest bonds, judged by their lengths, form layers, and the shortest contact between those is Cl–Cl at 3.05 Å.", "No moments survive from a start with parallel spins.", "Its Fermi level lies about 0.2 eV above a gap of about 0.8 eV, with 1 electron between them for every 12 atoms, and about 0.2 eV below a gap of about 3.1 eV, with 1 hole between them for every 12 atoms.", "By the formula's charges, its Te has a partly filled s shell, so in the real crystal those ions may split into two valences and open a gap. In our tests BaBiO₃, SrBiO₃ and BiO₂ were metals with one Bi site, but had gaps in lower forms with two."]}, "run_times": {"relaxation_and_ground_state": ["The learned potential PET-MAD, first guess at the structure, which DFT may not use (12 atoms): 19 s on 4 vCPUs (Intel Xeon).", "r²SCAN+rVV10 single point, 4 runs (12 atoms): from 4 s (75 k-points, light settings) to 13 s (24 k-points, spin-polarised) on 16 vCPUs, summing to 38 s.", "r²SCAN+rVV10 relaxation, 6 runs (12 atoms): from 5 s (60 k-points, 2 steps) to 29 s (120 k-points, 9 steps) on 16 vCPUs, summing to 2.0 min.", "r²SCAN+rVV10 single point with band energies (12 atoms, 160 k-points, bands at 379 k-points): 36 s on 16 vCPUs (Intel Xeon).", "r²SCAN+rVV10 single point with density of states (12 atoms, 75 k-points, 600-point k-mesh for the density of states): 14 s on 16 vCPUs (Intel Xeon).", "r²SCAN+rVV10+SOC single point with density of states (12 atoms, 75 k-points, 600-point k-mesh for the density of states): 38 s on 16 vCPUs (AMD EPYC).", "Together these used 66 vCPU-minutes."]}}